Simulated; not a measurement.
{"formula": "Mn3SBr7", "space_group": "P3", "property": "effective masses", "method": {"name": "r²SCAN+U+rVV10 without spin–orbit coupling or phonons, as the bare bands' conductivity masses, averaged over each edge's carriers at 300 K", "program": "The DFT code and BoltzTraP2 26.3.1", "known_error": "We have no test on magnets, whose masses depend strongly on the functional and the U."}, "notes": ["A carrier's mass is the harmonic mean over directions.", "The distance to the next band is the least at one k-point, among the states within 0.1 eV of the edge.", "A density-of-states mass is that of one band with both spins which would hold as many carriers.", "The moments are held in their order, which a real crystal may have lost at 300 K. Another order, even of nearly the same energy, can halve or double a heavy mass.", "These masses can depend strongly on the U, and with the same U two codes differed by a quarter in one of our tests. Real carriers in such a crystal may hop as small polarons, which are left out.", "Coordinates of k are in the reciprocal axes of the conventional cell.", "The remaining notes are on the crystal's structure and ground state.", "In our tests on five chlorides and bromides, the gap in r²SCAN with a U was up to 1.5 eV too narrow.", "r²SCAN+U+rVV10 can choose the wrong magnetic order, or give one to a crystal that really has none."], "caution": "Some of these results are doubtful; see the notes after them.", "structure": {"cell": {"a": 7.402, "c": 5.942}, "sites": [["Mn", "3d", 0.1535, 0.3218, 0], ["S", "1a", 0, 0, 0.7958], ["Br", "1b", "1/3", "2/3", 0.2387], ["Br", "3d", 0.0028, 0.5345, 0.7541], ["Br", "3d", 0.3293, 0.1448, 0.2605]], "relaxed_in": "r²SCAN+U+rVV10 (U = 1.7 eV on Mn)", "starting_structure": "a calculated one from the Alexandria database"}, "values": {"electron_mass_mₑ": 2.6, "electron_masses_by_direction_mₑ": {"in the ab plane": 2.6, "along c": 2.7}, "electron_density_of_states_mass_mₑ": 2.5, "effective_density_of_conduction_states_at_300_K_per_cm3": 9.7e+19, "conduction_bottom_at": "near k = (0.33, 0.33, 0.21)", "distance_to_the_next_conduction_band_of_its_spin_eV": 0.01, "distance_to_the_conduction_bottom_of_the_other_spin_eV": 2.29, "hole_mass_mₑ": 1.6, "hole_masses_by_direction_mₑ": {"in the ab plane": 1.3, "along c": 3.3}, "hole_density_of_states_mass_mₑ": 1.2, "effective_density_of_valence_states_at_300_K_per_cm3": 3.3e+19, "valence_top_at": "Γ", "distance_to_the_next_valence_band_of_its_spin_eV": 0.01, "distance_to_the_valence_top_of_the_other_spin_eV": 0.5}, "ground_state": {"method": "r²SCAN+U+rVV10", "program": "dft", "energy_above_hull_meV_per_atom": 180, "magnetic_order": "ferromagnetic"}, "notes_on_the_results": {"notes": ["The gap of these bands, 0.23 eV, is well under HSE06's, 0.81, but HSE06 can overstate the gaps of such compounds, so either may be the nearer.", "The real crystal may be a metal, without these band edges."]}, "run_times": {"this_property": ["r²SCAN+U+rVV10 single point with band energies, 5 runs (11 atoms, 200 k-points, spin-polarised): from 33 s (bands at 44 k-points) to 86 s (bands at 320 k-points) on 16 vCPUs (Intel Xeon), summing to 5.6 min.", "BoltzTraP2, band interpolation and Boltzmann transport (11 atoms, 7 bands, 554 irreducible k-points): 7 s on 4 vCPUs (AMD EPYC).", "Together these used 90 vCPU-minutes."]}}